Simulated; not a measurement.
{"formula": "Hf2ON2", "space_group": "P2/c", "property": "refractive index and optical absorption", "method": {"name": "r²SCAN by independent particles, moved to HSE06's gap, without excitons, local fields, phonons or spin–orbit coupling", "program": "dft", "known_error": "In our tests on 54 crystals with direct gaps over 1.2 eV, it missed the refractive index measured below the gap by 3% on average, while Abbe numbers were about a quarter too high, and absorption near the edge was often only half the measured."}, "notes": ["The onsets share the error of HSE06's gap. In our tests on 150 semiconductors to which it gave 1 to 4 eV, HSE06 missed the measured gap by 0.3 eV on average, and was up to about 1 eV too narrow in ionic ones.", "Coordinates of k are in the reciprocal axes of the conventional cell.", "The remaining notes are on the crystal's structure and ground state.", "The gap in r²SCAN is typically 20 to 30% too narrow, by our tests."], "structure": {"cell": {"a": 5.797, "b": 5.474, "c": 7.904, "beta": 94.74}, "sites": [["Hf", "4g", 0.2115, 0.0117, 0.1453], ["Hf", "4g", 0.2787, 0.4999, 0.8569], ["O", "4g", 0.3502, 0.3476, 0.6015], ["N", "2e", 0, 0.307, 0.25], ["N", "2f", 0.5, 0.2144, 0.25], ["N", "4g", 0.1528, 0.1526, 0.9003]], "relaxed_in": "r²SCAN", "starting_structure": "a calculated one from the Materials Project"}, "values": {"refractive_index_at_long_wavelengths": 2.56, "electronic_permittivity": 6.55, "refractive_index_at_589_nm": 2.69, "refractive_index_at_589_nm_by_polarisation": {"at 39° from a": 2.56, "along b": 2.75, "at 44° from c": 2.75}, "birefringence_at_long_wavelengths": 0.16, "birefringence_at_589_nm": 0.192, "abbe_number": 15, "onset_of_direct_absorption_at_1_per_μm_eV": 3.3, "onset_above_band_gap_eV": 0.09, "onset_of_direct_absorption_at_10_per_μm_eV": 3.44, "direct_absorption_at_589_nm_per_μm": 0, "efficiency_of_an_ideal_solar_cell_0.5_μm_thick_by_direct_absorption_percent": 2.3}, "ground_state": {"method": "r²SCAN", "program": "dft", "energy_above_hull_meV_per_atom": 96, "magnetic_order": "none"}, "notes_on_the_results": {"notes": ["Every transition is moved up by 0.75 eV, which makes the least direct gap 3.23 eV, as in HSE06. The band gap in HSE06 is 3.20 eV, and without phonons nothing is absorbed between the two.", "The transition across r²SCAN's least direct gap, at the zone-boundary point k = (0, 0.5, 0), is weak: its Kane energy 2|p|²/m is 0.54 eV, as a mean over polarisations. The first transition at that point whose mean Kane energy is 1 eV or more lies 0.33 eV higher.", "Some polarisation reaches 1 per μm at 3.24 eV, and at 3.40 eV all of them do, a spread of 0.16 eV. The first polarisation lies at 41° from a and the last along b, 90° apart.", "Up to 10 eV, the mean ε₂, smoothed by 0.1 eV, has a peak of 7.4 at 6.6 eV.", "The remaining notes are on the crystal's structure and ground state.", "The crystal lies 96 meV per atom above another structure of this formula, one from the Materials Project in space group P1."]}, "run_times": {"this_property": ["HSE06 single point with band energies (20 atoms, 48 k-points, bands at 8 k-points): 23 s on 16 vCPUs (AMD EPYC).", "r²SCAN single point with independent-particle optics (20 atoms, 75 k-points, 232 bands, k·p interpolation between the k-points): 4.2 min on 4 vCPUs (Intel Xeon).", "r²SCAN single point with independent-particle optics (20 atoms, 75 k-points, 1 k-point for the optics, 68 empty bands): 63 s on 4 vCPUs (Intel Xeon).", "Together these used 27 vCPU-minutes."]}}